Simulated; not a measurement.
{"series": "W(CO)3*, on the clean faces of conductors", "what_changes": "the face", "about": "These values are gathered from the members' own records, and the series may have further members that aren't given here. A pair of members is compared in the methods that have both. The methods disagree on it if two put it in opposite orders, each by more than any stated margin, and it's otherwise too close to tell if one is within that margin. Signs are counted likewise. A percentage is null where the mean size is within the margin. Agreement between methods doesn't show that they're right.", "quantities": [{"quantity": "the energy of W(solid) + 3 CH4(g) + 3 H2O(g) → W(CO)3* + 9 H2(g), in eV", "methods_and_checks": ["Plane-wave PAW DFT. rev-vdW-DF2 made the structures and vibrations, from starts that learned potentials proposed, and r²SCAN+rVV10, optB88-vdW and RPBE are single points on those structures. optB88-vdW is close kin to rev-vdW-DF2, so their agreement shows little, and RPBE has no dispersion, so it binds large fragments too weakly. A star marks what is adsorbed. Each fragment is alone in its cell on a clean face, where a film that grows is crowded and rough. Energies are electronic, with no zero-point energy unless they say so. Against 9 binding energies of H, O and small molecules on Ru, Rh and Ir, derived from measurements, the mean absolute error was 0.33 eV (29% of the mean size) in rev-vdW-DF2, 0.49 (43%) in r²SCAN+rVV10, 0.33 (29%) in optB88-vdW and 0.29 (25%) in RPBE. In rev-vdW-DF2, all of them were too strong. RPBE's error is mostly that of NH₃ and two alkanes, which it binds too weakly or not at all. In rev-vdW-DF2, 7 differences between them of over 0.2 eV (0.61 on average) were 25% off, and 100% had the right sign. So rev-vdW-DF2 missed our pass mark (0.2 eV and 25%, with differences under 50% off and 85% right in sign). Trends between faces are barely tested. No measured case had a halogen, a precursor or a large ligand, or was on Mo or a compound. In all 26 whole reactions that were checked against tabulated enthalpies (of metal halides, carbonyls and RuO₄), all four methods put the way from the gaseous precursor to the film too far uphill, by a mean 1.6 to 1.9 eV a molecule (47% to 57% of the mean size). Their spread doesn't show this error, and how it's shared among the steps is unknown."], "members": [{"member": "W(110)", "rev-vdW-DF2": 2.56, "r²SCAN+rVV10": 2.93, "optB88-vdW": 2.49, "RPBE": 4.23}, {"member": "tetragonal WSi₂(112)", "rev-vdW-DF2": 4.0, "r²SCAN+rVV10": 4.7, "optB88-vdW": 3.76, "RPBE": 4.89}], "agreement": {"margin": 0.05, "all methods but RPBE": {"on_each_member's_sign": {"agree": 2, "disagree": 0}, "on_each_pair's_order": {"agree": 1, "disagree": 0}}, "all methods": {"on_each_member's_sign": {"agree": 2, "disagree": 0}, "on_each_pair's_order": {"agree": 1, "disagree": 0}}, "r²SCAN+rVV10 against rev-vdW-DF2": {"on_each_member's_sign": {"agree": 2, "disagree": 0}, "on_each_pair's_order": {"agree": 1, "disagree": 0}, "mean_difference": 0.535, "mean_absolute_difference_as_percent_of_the_mean_size": 16.3, "mean_absolute_difference_in_changes_between_members_as_percent_of_their_mean_size": 22.9}, "optB88-vdW against rev-vdW-DF2": {"on_each_member's_sign": {"agree": 2, "disagree": 0}, "on_each_pair's_order": {"agree": 1, "disagree": 0}, "mean_difference": -0.155, "mean_absolute_difference_as_percent_of_the_mean_size": 4.7, "mean_absolute_difference_in_changes_between_members_as_percent_of_their_mean_size": 11.8}, "RPBE against rev-vdW-DF2": {"on_each_member's_sign": {"agree": 2, "disagree": 0}, "on_each_pair's_order": {"agree": 1, "disagree": 0}, "mean_difference": 1.28, "mean_absolute_difference_as_percent_of_the_mean_size": 39.0, "mean_absolute_difference_in_changes_between_members_as_percent_of_their_mean_size": 54.2}}}]}